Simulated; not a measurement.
{"formula": "YPd6Si4", "space_group": "P-6m2", "property": "Bader charges", "method": {"name": "r²SCAN, with Bader's analysis of the density", "program": "our DFT code", "known_error": "In our tests on over 100 crystals, our DFT code's and VASP's mean charges of an element differed by 0.01 e in the median, and by about 0.3 e at most, in perchlorates, where our DFT code's match a calculation with all the electrons."}, "notes": ["Sites are numbered by element in the order of the structure's list, and are given only where an element's atoms differ by 0.05 e or more.", "A Bader charge is not an oxidation state: in a salt it's usually smaller, and in an alloy it also counts how the atoms share the space.", "Our own script averages the atoms' charges, and gives any maximum of the density on a bond between two like atoms of a non-metal or metalloid to those atoms.", "Electrons between the atoms, as in an electride, count as an atom's unless the density has a maximum there."], "values": {"mean_charges_e": {"Y": 1.77, "Pd": -0.61, "Si": 0.47}, "charges_of_unlike_sites_e": {"Pd1": -0.5, "Pd2": -0.72, "Si1": 0.66, "Si2": 0.41}, "mean_basin_volumes_Å3": {"Y": 14.8, "Pd": 17.1, "Si": 12.7}}, "structure": {"cell": {"a": 7.089, "c": 3.864}, "sites": [["Y", "1a", 0, 0, 0], ["Pd", "3j", 0.534, 0.466, 0], ["Pd", "3k", 0.198, 0.802, 0.5], ["Si", "1c", "1/3", "2/3", 0], ["Si", "3k", 0.8072, 0.1928, 0.5]], "relaxed_in": "r²SCAN", "starting_structure": "a calculated one from the Alexandria database"}, "ground_state": {"method": "r²SCAN", "program": "our DFT code", "energy_above_hull_meV_per_atom": 14, "magnetic_order": "none"}, "run_times": {"this_property": ["Our DFT code, r²SCAN single point with Bader charges (11 atoms, 637 k-points): 45 s on 4 vCPUs (AMD EPYC)."]}}